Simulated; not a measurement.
{"formula": "Ba(IO3)2", "space_group": "C2/c", "property": "large polarons", "method": {"name": "r²SCAN, by Fröhlich's model and Feynman's solution of it, from the band masses, the Born charges and the vibrations at Γ", "program": "dft", "known_error": "In our tests on six simple semiconductors and halides, the electrons' coupling lay within 20% of the value that follows from measurements in five (listed by Devreese, arXiv:cond-mat/0004497) and was half of it in CuCl (whose measured phonon we took from memory), and holes, edges of d or f bands and compounds of Pb, Bi or Po weren't tested."}, "notes": ["Spin–orbit coupling is left out. Where an edge is made of the levels of I, other than s levels, it can change that carrier's mass severalfold, and the other values change with the mass.", "Masses are in electron masses, at the polar phonons' energy from each band edge, and α is the Fröhlich coupling. The model leaves out short-range forces, which can trap a carrier whatever its α.", "Here k is in the reciprocal vectors of the cell that is given.", "The remaining notes are on the crystal's structure and ground state.", "The gap in r²SCAN is typically 20 to 30% too narrow, by our tests."], "caution": "Some of these results are doubtful; see the notes after them.", "structure": {"cell": {"a": 12.508, "b": 8.077, "c": 8.496, "beta": 128.44}, "sites": [["Ba", "4e", 0, 0.1386, 0.25], ["I", "8f", 0.1822, 0.4703, 0.6934], ["O", "8f", 0.0834, 0.3416, 0.0783], ["O", "8f", 0.1465, 0.055, 0.6506], ["O", "8f", 0.1842, 0.3991, 0.4926]], "relaxed_in": "r²SCAN", "starting_structure": "a calculated one from the Materials Project"}, "values": {"electron_frohlich_coupling": 4.65, "electron_polaron_binding_meV": 165, "electron_polaron_mass_m_e": null, "hole_frohlich_coupling": 7.11, "hole_polaron_binding_meV": null, "hole_polaron_mass_m_e": null, "mean_longitudinal_polar_phonon_meV": 34}, "ground_state": {"method": "r²SCAN", "program": "dft", "energy_above_hull_meV_per_atom": 0, "magnetic_order": "none"}, "notes_on_the_results": {"notes": ["ε∞ is 3.25 and ε₀ is 9.79, and 1/ε∞ − 1/ε₀, as a mean over directions, is 0.197. The longitudinal polar modes that screen most lie between 14 and 100 meV. One mean stands for them only roughly.", "Electrons, at the zone-boundary point k = (0.5, 0.5, 0): the conductivity mass is 0.94, and α uses ⟨√m⟩² = 1.2. Summed over the polar modes, α is 4.65, and with a mean phonon of 33 meV the length √(ħ/2mω) is 10.0 Å. The polaron is bound by 165 meV, and its mass is 5.0. With the band's anisotropy, the coupling is taken to add to the polaron's mass as α = 5.59 would in a round band. By direction and band, the masses run from about 0.50 to 4.9 or more, so one mass stands for them only roughly. The polaron's mass counts as no value, since at so strong a coupling it rises steeply with any error in α, and the carrier may trap itself.", "Holes, at a point near k = (0.33, 0.03, −0.02): the conductivity mass is 2.1, and α uses ⟨√m⟩² = 2.7. Summed over the polar modes, α is 7.11, and with a mean phonon of 33 meV the length √(ħ/2mω) is 6.6 Å. The polaron is bound by 275 meV, and its mass is 110. With the band's anisotropy, the coupling is taken to add to the polaron's mass as α = 8.67 would in a round band. By direction and band, the masses run from about 0.99 to 5.9 or more, so one mass stands for them only roughly. The polaron's binding and mass count as no value, since so strongly coupled a carrier may well trap itself and hop, which a large polaron's model doesn't describe."]}, "run_times": {"this_property": ["r²SCAN DFPT Γ-point phonons, permittivity and Born charges with their ground state (18 atoms, 3×3×3 k-mesh, further k-points of its own for the field's response): 47 s on 16 vCPUs (AMD EPYC).", "r²SCAN single point with band energies, 2 runs (18 atoms, 3×3×3 k-mesh): 19 s (bands at 189 k-points) and 29 s (bands at 393 k-points) on 16 vCPUs (AMD EPYC).", "Together these used 25 vCPU-minutes."]}}